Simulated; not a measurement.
{"formula": "LaAg", "space_group": "Pm-3m", "property": "surface energy and work function", "of": {"face": "(1 1 1)", "termination": "half a plane of Ag, with La at 1.10 Å beneath it as cut"}, "method": {"name": "r²SCAN on a slab", "program": "dft", "known_error": "In our r²SCAN tests, work functions were 0.2 eV too low on average and up to 0.7 (37 faces of 16 crystals), and five elements' mean surface energies within 21% of measurement; compounds' are untested."}, "notes": ["The surface stress is rough: in our test on one face of a metal, it went from 0.8 to 1.9 N/m with the mesh and the thickness.", "The cut leaves half of one plane on each side, and a face that ends in a whole plane can have very different values.", "The cut breaks 23.8 La–Ag (3.31 Å) and 11.9 La–La (3.82 Å) bonds per nm², for the two new faces together.", "The slab is bare and stoichiometric. A learned potential (PET-OMat) chose its cut and starting positions, from which r²SCAN relaxed it. A reconstruction may have been missed, and no other thickness was tried.", "The remaining notes are on the crystal's structure and ground state.", "A real form can lie above another if it is made at high pressure or temperature. DFT can also misrank two forms, as r²SCAN puts rutile above anatase, and hcp Co above bcc."], "caution": "The crystal's structure or ground state is in some doubt; see the notes after the results.", "structure": {"cell": {"a": 3.816}, "sites": [["La", "1a", 0, 0, 0], ["Ag", "1b", 0.5, 0.5, 0.5]], "relaxed_in": "r²SCAN", "starting_structure": "a calculated one from the Materials Project", "slab": {"atoms": 28, "thickness_A": 15.4, "surface_cell": {"a": 5.4, "b": 9.35, "gamma": 90.0}}}, "values": {"surface_energy_J_per_m2": 0.92, "work_function_eV": 2.78, "tensile_surface_stress_averaged_over_directions_N_per_m": 1.2, "outer_atoms_move_out_from_slab_middle_A": {"Ag": -0.51}}, "ground_state": {"method": "r²SCAN", "program": "dft", "energy_above_hull_meV_per_atom": 8, "magnetic_order": "none"}, "notes_on_the_results": {"notes": ["Another cut of this face gives 0.93 J/m², as the mean of its two sides.", "The remaining notes are on the crystal's structure and ground state.", "The crystal lies 8 meV per atom above another structure of this formula, one built by analogy with a form of LaAu, in space group Pnma."]}, "run_times": {"this_property": ["The learned potential PET-OMat, first guess at the structure, which DFT may not use (2 atoms): 9 s on 4 vCPUs (AMD EPYC).", "The learned potential PET-OMat, screening and relaxations of candidate slabs, 3 runs (at most 112 atoms): from 15 s (1 face) to 85 s (8 faces) on 16 vCPUs, summing to 2.0 min.", "r²SCAN relaxation in a fixed cell, 4 runs (cell with vacuum): from 11 s (12 atoms, 70 k-points, 3 steps) to 51 s (16 atoms, 50 k-points, 4 steps) on 16 vCPUs (AMD EPYC), summing to 2.2 min.", "r²SCAN relaxation in a fixed cell (8 atoms, 100 k-points, cell with vacuum, 4 steps): 29 s on 4 vCPUs (AMD EPYC).", "r²SCAN single point, 7 runs: from 6 s (2 atoms, 3,825 k-points) to 74 s (4 atoms, 1,980 k-points) on 4 vCPUs, summing to 3.5 min.", "r²SCAN single point, 3 runs (cell with vacuum): from 27 s (14 atoms, 121 k-points) to 73 s (28 atoms, 66 k-points) on 16 vCPUs (AMD EPYC), summing to 2.3 min.", "Together these used 2.0 vCPU-hours.", "These runs were for 5 cuts of its faces together."]}}